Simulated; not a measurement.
{"formula": "Ag2Al2SnS6", "space_group": "C2/m", "property": "band gap under pressure", "method": {"name": "r²SCAN, from cells of slightly less and more volume with the shape and atoms relaxed, at 0 K", "program": "dft", "known_error": "In our tests of r²SCAN on nine mostly stiff crystals without moments, the gap's dE/d ln V was on average 1.0 eV from the measured one and its dE/dP 7 meV per GPa, though a soft crystal's error per GPa can be many times that."}, "notes": ["The slopes leave out spin–orbit coupling, which can change them.", "The remaining notes are on the crystal's structure and ground state.", "r²SCAN puts Cu's and Ag's filled d levels too high, so such a compound's gap is typically 0.6 to 1.1 eV too narrow, and can close."], "structure": {"cell": {"a": 6.224, "b": 10.714, "c": 7.359, "beta": 98.78}, "sites": [["Ag", "4g", 0, 0.1765, 0], ["Al", "4h", 0, 0.3422, 0.5], ["Sn", "2c", 0, 0, 0.5], ["S", "4i", 0.3753, 0, 0.6885], ["S", "8j", 0.1399, 0.1767, 0.3166]], "relaxed_in": "r²SCAN", "starting_structure": "a calculated one from the Alexandria database"}, "values": {"gap_slope_with_pressure_meV_per_GPa": null, "gap_slope_with_log_volume_eV": null, "least_direct_gap_slope_with_log_volume_eV": null, "hydrostatic_bulk_modulus_GPa": null}, "ground_state": {"method": "r²SCAN", "program": "dft", "energy_above_hull_meV_per_atom": 69, "band_gap_eV": 1.9, "band_gap_with_spin_orbit_eV": 1.9, "magnetic_order": "none"}, "notes_on_the_results": {"notes": ["Under pressure the cell shears or folds, by up to 5.5%, so no slope is given."]}, "run_times": {"this_property": ["r²SCAN relaxation in a fixed cell, 5 runs (11 atoms, 180 k-points): from 15 s to 22 s (both of those: 4 steps) on 16 vCPUs (AMD EPYC), summing to 87 s."]}}